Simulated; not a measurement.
{"fragment": "N", "formula": "N", "face": "RhAl(110)", "about": "Part of a network of reactions for the thermal atomic layer deposition of RhAl on itself. The slab was cut from the crystal at rev-vdW-DF2's lattice (a = 2.990 Å), and is 6.4 Å thick, with its lowest 50% of atoms held and Al and Rh outermost. In rev-vdW-DF2 it had the lowest surface energy of 8 endings of 5 low-index faces that aren't polar, each in its smallest cell, at chemical potentials midway between those of the film's equilibria with its two neighbouring solids. In rev-vdW-DF2's tests of this slab with Cl, CO and an adatom, a finer k-mesh than the energies' moved an energy of adsorption by up to 0.04 eV (2.3%), a wider cell (where the site was the same) by 0.009 eV (0.5%), and more held layers by 0.06 eV (3.7%), where the percentages are of those energies' mean size.", "method": "Plane-wave PAW DFT. rev-vdW-DF2 made the structures and vibrations, from starts that learned potentials proposed, and r²SCAN+rVV10, optB88-vdW and RPBE are single points on those structures. optB88-vdW is close kin to rev-vdW-DF2, so their agreement shows little, and RPBE has no dispersion, so it binds large fragments too weakly. A star marks what is adsorbed. Each fragment is alone in its cell on a clean face, where a film that grows is crowded and rough. Energies are electronic, with no zero-point energy unless they say so. The slab is Al32Rh32, with its lowest 32 atoms held, in a cell of 1.01 nm² by 20 Å, with a dipole correction. Its k-mesh is 2×2 shifted for structures and 3×3 for energies, which are extrapolated from a Gaussian smearing of 0.2 eV. Each energy had a search for lower electronic states. rev-vdW-DF2's also tested for a magnet, and the other methods have spin only where it found one. Free molecules and solids were relaxed in rev-vdW-DF2 too, in cells and meshes of their own, and each method has one cutoff for them and the slab. Atoms count as bonded within 1.22 times the sum of their covalent radii plus 0.1 Å, and hollows of different stacking aren't told apart. Wavenumbers are with the slab held still, so by the reduced mass the stretch of a bond to one of its atoms is too low, by up to about half where that atom is much the lighter.", "search": "The learned potential PET-MAD relaxed 32 starts, which were made by docking it at random sites. Another learned potential relaxed 48 more starts. DFT relaxed 3 of the proposed structures.", "known_errors": ["Against 9 binding energies of H, O and small molecules on Ru, Rh and Ir, derived from measurements, the mean absolute error was 0.33 eV (29% of the mean size) in rev-vdW-DF2, 0.49 (43%) in r²SCAN+rVV10, 0.33 (29%) in optB88-vdW and 0.29 (25%) in RPBE. In rev-vdW-DF2, all of them were too strong. RPBE's error is mostly that of NH₃ and two alkanes, which it binds too weakly or not at all. In rev-vdW-DF2, 7 differences between them of over 0.2 eV (0.61 on average) were 25% off, and 100% had the right sign. So rev-vdW-DF2 missed our pass mark (0.2 eV and 25%, with differences under 50% off and 85% right in sign). Trends between faces are barely tested. No measured case had a halogen, a precursor or a large ligand, or was on Mo or a compound.", "A random 75 early fragments were searched again, about three times as hard and from another seed. In rev-vdW-DF2 that found a state over 0.1 eV lower (3% of a mean formation energy) in 6 of them, by at most 0.8 eV. The larger ones among them had had about 50 to 65 starts on PET-MAD, where later ones have 112."], "formation_energy_eV": {"reaction": "NH3(g) → N* + 1.5 H2(g)", "rev-vdW-DF2": 0.89, "r²SCAN+rVV10": 0.93, "optB88-vdW": 0.75, "RPBE": 1.4, "range": "0.65 eV, 65% of their mean size (0.18 eV without RPBE)", "signs": "agree"}, "in_rev-vdW-DF2": {"bonded": "N to 2 Al and 2 Rh", "bonds_to_the_slab_Å": {"N1–Al(s)": [1.83, 1.83], "N1–Rh(s)": [2.23, 2.23]}, "bader_charge_e": -1.73, "work_function_eV": {"clean": 5.05, "with_it": 5.02}, "d_band_centre_of_the_bonded_atoms_when_clean_eV": -1.62, "largest_move_of_a_slab_atom_Å": 0.28, "wavenumbers_cm-1": "275 294 748", "poses_and_their_eV_above_it_on_the_structures_mesh": [["N to 2 Al and 2 Rh", 0.0], ["N to 1 Al and 2 Rh", 0.62]], "structure_Å": "N1 0.00 0.00 0.62; Al(s) 1.02 1.43 0.11; Al(s) -1.01 -1.44 0.11; Rh(s) -1.69 1.20 -0.21; Rh(s) 1.70 -1.20 -0.21"}, "run_times": ["a search for a fragment's poses with the learned potential PET-MAD (65 atoms): 40 s on 16 vCPUs (Intel Xeon).", "relaxations with a learned potential, and not DFT (65 atoms): 2 s on one shared H100.", "rev-vdW-DF2 relaxation of a slab, 4 runs (64 to 65 atoms): 21 to 78 s each on 16 vCPUs (AMD EPYC, Intel Xeon).", "rev-vdW-DF2 single point on a slab, with a search for lower electronic states, 3 runs (64 to 65 atoms): 17 to 188 s each on 16 vCPUs (AMD EPYC).", "r²SCAN+rVV10 single point on a slab, with a search for lower electronic states, 2 runs (64 to 65 atoms): 75 to 106 s each on 16 vCPUs (AMD EPYC, Intel Xeon).", "optB88-vdW single point on a slab, with a search for lower electronic states, 2 runs (64 to 65 atoms): 18 to 27 s each on 16 vCPUs (AMD EPYC).", "RPBE single point on a slab, with a search for lower electronic states, 2 runs (64 to 65 atoms): 27 to 29 s each on 16 vCPUs (AMD EPYC, Intel Xeon).", "rev-vdW-DF2 force constants of an adsorbate by finite differences in the DFT code (65 atoms): 46 s on 16 vCPUs (AMD EPYC)."]}